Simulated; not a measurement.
{"formula": "Mg2Au6Al", "space_group": "P4_2/mnm", "property": "optical response and colour of a metal", "method": {"name": "r²SCAN", "program": "dft", "known_error": "In our tests on 21 metals, its reflectance near 633 nm missed the measured one by 4 percentage points in the median, but by 19 to 28 in copper, TiN and AuAl₂, and in an earlier test by 38 in VN."}, "notes": ["The spectrum is that of independent particles, without local fields or spin–orbit coupling. The free electrons' damping isn't calculated, but taken as 0.1 eV. The transitions between bands are smeared by 0.1 eV, and their lifetimes, which would smooth peaks and dips, are left out.", "A reflectance is a flat surface's at normal incidence, and the colour is that of its mirror reflection in daylight. They and ε are means over polarisations. The film is free-standing and has that mean ε, and the sunlight is AM1.5G. The sphere is far smaller than the wavelength, and a value for a range is a mean over photon energy.", "r²SCAN puts the filled d bands of Au too high, so any transitions from them begin too low, in a true metal by some tenths of an eV.", "The lowest plasmon is taken as the first energy at which ε₁ rises through zero with an ε₂ under 2, or under 5 if that zero is sharp."], "structure": {"cell": {"a": 8.381, "c": 4.35}, "sites": [["Mg", "4f", 0.2976, 0.2976, 0], ["Au", "4g", 0.3746, 0.6254, 0], ["Au", "8i", 0.0296, 0.676, 0], ["Al", "2a", 0, 0, 0]], "relaxed_in": "r²SCAN", "starting_structure": "a calculated one from the Alexandria database"}, "values": {"unscreened_plasma_energy_of_free_electrons_eV": 5.7, "least_unscreened_plasma_energy_over_polarisations_eV": 5.28, "polarisation_of_plasmon_and_onset": "along c", "lowest_plasmon_eV": null, "interband_onset_eV": null, "reflectance_percent": {"450 nm": 71, "550 nm": 79, "633 nm": 82, "650 nm": 82}, "permittivity_at_633_nm": {"ε1": -22, "ε2": 13}, "interband_ε2": {"0.5 eV": 146, "0.75 eV": 87, "1 eV": 65, "1.25 eV": 42, "1.5 eV": 28, "2 eV": 12, "3 eV": 5.9, "5 eV": 4.6}, "plasmonic_quality_−ε1/ε2_at_633_nm": 1.7, "colour_CIELAB": {"L*": 91, "a*": 0, "b*": 5, "C*": 5}, "sunlight_absorbed_by_an_opaque_piece_percent": 20, "daylight_through_a_10_nm_film_percent": 28, "width_of_hyperbolic_range_eV": 0.0, "absorption_of_a_small_sphere_in_water_um2_per_um3": {"400 to 700 nm": 18, "700 to 1350 nm": 1.9}, "mean_interband_ε2_from_800_to_2500_nm": 68}, "ground_state": {"method": "r²SCAN", "program": "dft", "energy_above_hull_meV_per_atom": 0, "magnetic_order": "none"}, "notes_on_the_results": {"notes": ["The free electrons' plasma energy is 5.70 eV (5.3 across c and 6.5 along c). The plasmon is given for light polarised along c, where the crystal conducts best. That polarisation's ε₁ first rises through zero at 7.27 eV, but with an ε₂ of 3.2 that is too damped to count as a plasmon. With such a loss a zero counts only if its width is under a fifth of its energy, and this one's width is more than that energy. That polarisation has no plasmon up to 21 eV.", "For light polarised along c, the ε₂ of the transitions between bands is already over 1 at 0.3 eV, the lowest energy that is looked at, so no onset is given.", "The absorption of a small sphere of it in water has no strong, clear peak between 0.5 and 5 eV, but rises to 96 μm² per μm³ by 5 eV. The sphere's plasmon needs ε₁ near −3.5 and a small ε₂.", "From 6.90 eV to 7.27 eV, ε₁ is negative for one polarisation and positive for another. But to count as hyperbolic it has to be larger in size than ε₂ in both, and no such range is 0.05 eV wide. Within that stretch it comes nearest at 7.08 eV, where ε is 0.07 + 3.3i across c and −0.07 + 3.3i along c."]}, "run_times": {"this_property": ["r²SCAN single point with independent-particle optics (18 atoms, 192 k-points, 96-point k-mesh for the optics, 231 bands, k·p interpolation between the k-points): 4.1 min on 4 vCPUs (Intel Xeon)."]}}